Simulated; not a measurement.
{"formula": "LiCuPa2S5", "space_group": "Cmc2_1", "property": "effective masses", "method": {"name": "r²SCAN without spin–orbit coupling or phonons, as the bare bands' conductivity masses, averaged over each edge's carriers at 300 K", "program": "The DFT code and BoltzTraP2 26.3.1", "known_error": "We have no test on magnets or on bands as narrow as its holes', whose masses depend strongly on the functional, and whose real carriers often hop as small polarons."}, "notes": ["A carrier's mass is the harmonic mean over directions.", "The distance to the next band is the least at one k-point, among the states within 0.1 eV of the edge.", "The moments are held in their order, which a real crystal may have lost at 300 K. Another order, even of nearly the same energy, can halve or double a heavy mass.", "In reality an actinide's 5f bands are much changed by spin–orbit coupling and by correlation, which are left out, so the figures for any edge that is made of them are only a rough guide.", "The remaining notes are on the crystal's structure and ground state.", "Few compounds of Pa have been made, so a missing competing phase is likelier than usual.", "A partly filled 5f shell has several states in r²SCAN, and a calculation can end in one that is up to 0.1 eV per atom above the lowest, with another gap and another ranking of the magnetic orders.", "r²SCAN puts the filled 5f levels of protactinium too high and the empty ones too low, so the real gap may be much wider than r²SCAN's.", "The ground state's band edges weren't searched for again with spin–orbit coupling, so its gap with that may be too wide. The ground state's two gaps alone don't show whether spin–orbit coupling has inverted the bands.", "r²SCAN can choose the wrong magnetic order, or give one to a crystal that really has none."], "caution": "Some of these results are doubtful; see the notes after them.", "values": {"electron_mass_mₑ": 1.2, "electron_masses_by_direction_mₑ": {"along c": 0.92, "along a": 0.95, "along b": 2.2}, "electron_density_of_states_mass_mₑ": 1.1, "effective_density_of_conduction_states_at_300_K_per_cm3": 2.7e+19, "distance_to_the_next_conduction_band_of_its_spin_eV": 0.02, "hole_mass_mₑ": 8.5, "hole_masses_by_direction_mₑ": {"along a": 5.9, "along c": 8.2, "along b": 16}, "hole_density_of_states_mass_mₑ": 5.0, "effective_density_of_valence_states_at_300_K_per_cm3": 2.8e+20, "distance_to_the_next_valence_band_of_its_spin_eV": 0.0}, "structure": {"cell": {"a": 3.749, "b": 15.732, "c": 11.461}, "sites": [["Li", "4a", 0, 0.1739, 0], ["Cu", "4a", 0, 0.4492, 0.3954], ["Pa", "4a", 0, 0.1227, 0.3141], ["Pa", "4a", 0, 0.1252, 0.6647], ["S", "4a", 0, 0.0056, 0.9823], ["S", "4a", 0, 0.3051, 0.6567], ["S", "4a", 0, 0.3118, 0.3279], ["S", "4a", 0, 0.3329, 0.9892], ["S", "4a", 0, 0.4946, 0.7157]], "relaxed_in": "r²SCAN", "starting_structure": "a calculated one from the Alexandria database"}, "ground_state": {"method": "r²SCAN", "program": "dft", "energy_above_hull_meV_per_atom": 31, "magnetic_order": "antiferromagnetic"}, "notes_on_the_results": {"notes": ["The gap of these bands, 0.26 eV, is well under HSE06's, 0.65, so their edges may be other states than the real ones, or have other shapes.", "The magnetic cell is twice as large as the crystal's primitive cell. That folds the bands, so the next band can be the same one, brought from another wavevector.", "The remaining notes are on the crystal's structure and ground state.", "The ground state's moments on protactinium are the spins alone, without the orbital moments that spin–orbit coupling brings. The real moments on protactinium, and their order, may be quite different, or they may vanish."]}, "run_times": {"this_property": ["r²SCAN single point with band energies, 8 runs (36 atoms, 162 k-points, spin-polarised): from 2.4 min (bands at 21 k-points) to 11 min (bands at 160 k-points) on 16 vCPUs (Intel Xeon), summing to 57 min.", "BoltzTraP2, band interpolation and Boltzmann transport (36 atoms, 32 bands, 242 irreducible k-points): 8 s on 4 vCPUs (AMD EPYC).", "Together these used 15 vCPU-hours."]}}